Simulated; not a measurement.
{"formula": "NaTbSe2", "space_group": "R-3m", "property": "large polarons", "method": {"name": "r²SCAN+rVV10, by Fröhlich's model and Feynman's solution of it, from the band masses, the Born charges and the vibrations at Γ, with the response to a field in r²SCAN", "program": "our DFT code", "known_error": "In our tests on six simple semiconductors and halides, the electrons' coupling lay within 20% of the value that follows from measurements in five (listed by Devreese, arXiv:cond-mat/0004497) and was half of it in CuCl (whose measured phonon we took from memory), and holes, edges of d or f bands and compounds of Pb, Bi or Po weren't tested; none of those tests used our PAW files with 4f in the core."}, "notes": ["Spin–orbit coupling is left out. Where an edge is made of the levels of Se, other than s levels, it can change that carrier's mass severalfold, and the other values change with the mass.", "With 4f held in the core, the band edges are those of the other electrons, and the real crystal may have a 4f level between them.", "Masses are in electron masses, at the polar phonons' energy from each band edge, and α is the Fröhlich coupling. The model leaves out short-range forces, which can trap a carrier whatever its α.", "Here k is in the reciprocal vectors of the cell that is given.", "The remaining notes are on the crystal's structure and ground state.", "Tb is calculated as trivalent, with its 4f electrons held in the core, so their moment and levels are left out. Its PAW file is pslibrary's, regenerated with an added f projector that was set by agreement with VASP.", "The gap in r²SCAN+rVV10 is usually too narrow, but the 4f levels that are left out, above all Pr's and Tb's, can really lie inside a wide gap, and make the real one narrower still."], "structure": {"cell": {"a": 4.122, "c": 20.594}, "sites": [["Na", "3a", 0, 0, 0], ["Tb", "3b", 0, 0, 0.5], ["Se", "6c", 0, 0, 0.2446]], "relaxed_in": "r²SCAN+rVV10", "starting_structure": "a calculated one from the Materials Project"}, "values": {"electron_frohlich_coupling": 1.73, "electron_polaron_binding_meV": 47, "electron_polaron_mass_m_e": 0.69, "hole_frohlich_coupling": 1.94, "hole_polaron_binding_meV": 53, "hole_polaron_mass_m_e": 1.1, "mean_longitudinal_polar_phonon_meV": 27}, "ground_state": {"method": "r²SCAN+rVV10", "program": "our DFT code", "energy_above_hull_meV_per_atom": 0, "magnetic_order_without_4f_moments": "none"}, "notes_on_the_results": {"notes": ["ε∞ is 5.52 and ε₀ is 13.2, and 1/ε∞ − 1/ε₀, as a mean over directions, is 0.104. The longitudinal polar modes that screen most lie at about 27 meV.", "Electrons, at the zone-boundary point k = (0, 0.5, 1): the conductivity mass is 0.47, and α uses ⟨√m⟩² = 0.54. Summed over the polar modes, α is 1.73, and with a mean phonon of 27 meV the length √(ħ/2mω) is 16.3 Å. The polaron is bound by 47.3 meV, and its mass is 0.69. With the band's anisotropy, the coupling is taken to add to the polaron's mass as α = 2.01 would in a round band. By direction and band, the masses run from about 0.29 to 1.8 or more, so one mass stands for them only roughly.", "Holes, at Γ: the conductivity mass is 0.69, and α uses ⟨√m⟩² = 0.67, over 2 bands. Summed over the polar modes, α is 1.94, and with a mean phonon of 27 meV the length √(ħ/2mω) is 14.6 Å. The polaron is bound by 53.2 meV, and its mass is 1.1. With the band's anisotropy, the coupling is taken to add to the polaron's mass as α = 2.27 would in a round band. The bands' mixing, which is left out, would make the polaron heavier. By direction and band, the masses run from about 0.19 to 2.8 or more, so one mass stands for them only roughly."]}, "run_times": {"this_property": ["Our DFT code, r²SCAN+rVV10 finite-difference Γ-point phonons with their ground state (4 atoms, 108 k-points): 12 min on 4 vCPUs (Intel Xeon).", "Our DFT code, r²SCAN DFPT permittivity and Born charges with their ground state (4 atoms, 108 k-points, 864-point k-mesh for the field's response in a reduced basis, 1,176-point k-mesh for the sum of the electric susceptibility): 4.0 min on 4 vCPUs (AMD EPYC).", "Our DFT code, r²SCAN+rVV10 single point with band energies, 2 runs (4 atoms, 108 k-points): 9 s (bands at 98 k-points) and 10 s (bands at 56 k-points) on 4 vCPUs (Intel Xeon).", "Together these used 65 vCPU-minutes."]}}